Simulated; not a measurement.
{"formula": "Ca7Bi3N2", "space_group": "I4/mmm", "property": "plasma frequency and Fermi velocity", "method": {"name": "r²SCAN+rVV10", "program": "The DFT code and BoltzTraP2 26.3.1", "known_error": "In our tests on 28 metals, its plasma frequencies missed the measured ones by 13% in the median and were mostly too high, most of all in the magnets Fe and FeSn, at 1.7 and 2.6 times the measured."}, "notes": ["BoltzTraP2 interpolated the bands from 198 irreducible k-points. The sums over the Fermi surface are at 300 K, without spin–orbit coupling. The plasma frequency is Drude's, unscreened. All electrons are taken to have one mean free path λ, which isn't calculated. Correlations that make electrons heavier are left out."], "structure": {"cell": {"a": 4.832, "c": 25.872}, "sites": [["Ca", "2a", 0, 0, 0], ["Ca", "4e", 0, 0, 0.1914], ["Ca", "8g", 0, 0.5, 0.095], ["Bi", "2b", 0, 0, 0.5], ["Bi", "4e", 0, 0, 0.3172], ["N", "4e", 0, 0, 0.0948]], "relaxed_in": "r²SCAN+rVV10", "starting_structure": "a calculated one from the Alexandria database"}, "values": {"plasma_frequency_eV": 2.03, "rms_fermi_velocity_1e5_m_per_s": 3.84, "resistivity_times_mean_free_path_1e-16_ohm_m2": 47.0, "lowest_plasma_frequency_eV": 1.39, "highest_plasma_frequency_eV": 2.28, "resistivity_times_mean_free_path_along_best_axis_1e-16_ohm_m2": 37.3, "resistivity_times_mean_free_path_along_worst_axis_1e-16_ohm_m2": 97.5}, "ground_state": {"method": "r²SCAN+rVV10", "program": "dft", "energy_above_hull_meV_per_atom": 29, "magnetic_order": "none"}, "notes_on_the_results": {"notes": ["The plasma frequency is 2.28 eV in the ab plane and 1.39 along c, with a root mean square of 2.03. On their own k-mesh, these sums have 0.27 states per eV and atom at the Fermi level.", "The resistivity times λ is 37.3 × 10⁻¹⁶ Ω m² in the ab plane and 97.5 along c, with a harmonic mean of 47.0."]}, "run_times": {"this_property": ["r²SCAN+rVV10 single point with band energies, 5 runs (12 atoms, 144 k-points): from 9 s (bands at 35 k-points) to 31 s (bands at 320 k-points) on 16 vCPUs (AMD EPYC), summing to 94 s.", "BoltzTraP2, band interpolation and Boltzmann transport, 3 runs (12 atoms, 7 bands): from 2 s (35 irreducible k-points) to 3 s (198 irreducible k-points) on 4 vCPUs (Intel Xeon), summing to 7 s.", "Together these used 26 vCPU-minutes."]}}